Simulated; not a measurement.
{"formula": "Li3Er2BiS6", "space_group": "C2/m", "property": "band gap", "method": {"name": "HSE06, without phonons or spin–orbit coupling, but for the values that name the coupling", "program": "Our DFT code (and our DFT code for the ground state's spin–orbit coupling)", "known_error": "In our tests on 56 compounds of Tl, Pb or Bi, HSE06 without spin–orbit coupling missed the measured gap by 0.5 eV on average, and was usually too wide."}, "notes": ["HSE06's band edges were sought on its k-mesh, at points where the ground state's bands lie at or near their edges, and where its own levels pointed to a narrower gap. So a place that symmetry doesn't fix is usually taken from those bands, and is only rough.", "Real 4f levels can lie within the gap, and absorb light below it.", "In our tests on 16 gaps under 4 eV, HSE06 with the coupling was 0.2 eV narrower than measured on average, and it can be 1 eV narrower in an ionic crystal.", "Coordinates of k are in the reciprocal axes of the conventional cell.", "The remaining notes are on the crystal's structure and ground state.", "Er is calculated as trivalent, with its 4f electrons held in the core, so their moment and levels are left out. Its PAW file is pslibrary's, regenerated with an added f projector that was set by agreement with VASP."], "values": {"band_gap_eV": 3.28, "gap_type": "indirect", "valence_top_at": "near k = (0.23, 0.04, 0.26)", "conduction_bottom_at": "zone-boundary point k = (0, 1, 0)", "least_direct_gap_eV": 3.71, "least_direct_gap_at": "near k = (0, 0.86, 0)", "band_gap_with_spin_orbit_eV": 2.89, "least_direct_gap_with_spin_orbit_eV": 3.03}, "structure": {"cell": {"a": 6.767, "b": 11.722, "c": 6.596, "beta": 110.06}, "sites": [["Li", "2a", 0, 0, 0], ["Li", "4g", 0, 0.3372, 0], ["Er", "4h", 0, 0.1671, 0.5], ["Bi", "2d", 0, 0.5, 0.5], ["S", "4i", 0.2411, 0, 0.7524], ["S", "8j", 0.2446, 0.1715, 0.2493]], "relaxed_in": "r²SCAN", "starting_structure": "a calculated one from the Alexandria database"}, "ground_state": {"method": "r²SCAN", "program": "Our DFT code, and our DFT code for spin–orbit coupling", "energy_above_hull_meV_per_atom": 3, "band_gap_eV": 2.86, "band_gap_with_spin_orbit_eV": 2.47, "magnetic_order_without_4f_moments": "none"}, "notes_on_the_results": {"notes": ["The gap with spin–orbit coupling is HSE06's, less the 0.39 eV that the coupling takes from the gap in r²SCAN on this structure. That is only an estimate. The least direct gap with it is estimated in the same way. HSE06 itself wasn't run with the coupling, which the build that ran it can't add with 4f electrons in the core.", "The remaining notes are on the crystal's structure and ground state.", "The earlier builds can't add it with PAW files that hold 4f electrons in the core. The two runs' gaps are 2.46 eV with the coupling and 2.85 eV without it, and the gap that is given adds that change to the ground state's own."]}, "run_times": {"this_property": ["Our DFT code, HSE06 single point with band energies (12 atoms, 36 k-points, bands at 5 k-points): 90 s on 16 vCPUs (Intel Xeon)."]}}